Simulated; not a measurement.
{"formula": "Al4B6O15", "space_group": "R3", "property": "orbital make-up of the electronic states", "method": {"name": "r²SCAN, with Löwdin's projections of the states", "program": "our DFT code", "known_error": "In our tests on 61 crystals, our DFT code and VASP agreed within 0.05 eV on a centre and 1 point on a share nine times in ten, but another choice of orbitals often changes a share by 10 to 60% of itself, and typically moves a centre by 0.1 eV, or by 0.3 for an early metal's d and 0.7 for a metal's p."}, "notes": ["Our DFT code projects the states on free atoms' orbitals, made orthogonal by Löwdin's method, and our own script averages over energy, so counts and shares are approximate.", "A shell's centre is the mean energy of the middle 80% of its filled states, over all its element's atoms, and its marks are the means around their 10% and 90% points. Its count includes its share of the bonds, so a formally empty shell has one too.", "What a shell has below the lowest energy that is counted, as in the 2s bands of N, O and F, is left out, so its count can be short.", "Energies are from the valence-band top, and states are counted down to −12 eV. A shell may have gaps between its marks, so its centre is a mean and needn't be a level. Weight in a distant band can pull a mark far out, and the centre too.", "The shares of the highest filled and the lowest empty state are means over any states that are degenerate with them. Those within 0.3 eV can differ, since a flatter band nearby can outweigh that state.", "The remaining notes are on the crystal's structure and ground state.", "The gap in r²SCAN is typically 20 to 30% too narrow, by our tests."], "caution": "Some of these results are doubtful; see the notes after them.", "values": {"filled_shells": {"Al 3p": {"electrons_per_atom": 0.7, "centre_eV": -4.5, "lower_mark_eV": -7.3, "upper_mark_eV": -1.8}, "B 2p": {"electrons_per_atom": 1.1, "centre_eV": -4.83, "lower_mark_eV": -7.1, "upper_mark_eV": -2.4}, "O 2p": {"electrons_per_atom": 5.0, "centre_eV": -3.12, "lower_mark_eV": -7.0, "upper_mark_eV": -0.6}}, "shares_within_0.3_eV_of_the_valence_band_top_percent": {"O 2p": 97, "B 2p": 2, "the rest": 1}, "shares_within_0.3_eV_of_the_conduction_band_bottom_percent": {"B 2p": 17, "Al 3p": 6, "O 2p": 3, "the rest": 74}, "shares_of_the_highest_filled_state_percent": {"O 2p": 97, "B 2p": 2, "the rest": 1}, "shares_of_the_lowest_empty_state_percent": {"B 2p": 13, "O 2p": 2, "Al 3p": 1, "the rest": 85}}, "structure": {"cell": {"a": 11.439, "c": 6.48}, "sites": [["Al", "3a", 0, 0, 0], ["Al", "9b", 0.0242, 0.7674, 0.0578], ["B", "9b", 0.185, 0.0421, 0.3135], ["B", "9b", 0.1968, 0.1355, 0.6579], ["O", "9b", 0.0578, 0.155, 0.1804], ["O", "9b", 0.0702, 0.6844, 0.2594], ["O", "9b", 0.1549, 0.1176, 0.8593], ["O", "9b", 0.1622, 0.0274, 0.5254], ["O", "9b", 0.1748, 0.798, 0.8999]], "relaxed_in": "r²SCAN", "starting_structure": "a calculated one from the Materials Project"}, "ground_state": {"method": "r²SCAN", "program": "our DFT code", "energy_above_hull_meV_per_atom": 0, "magnetic_order": "none"}, "notes_on_the_results": {"notes": ["The rest of the states lies in shells that aren't named, such as most elements' outer s, or in no orbital, as between the atoms. At the conduction-band bottom it is so large that the named shells are a poor description."]}, "run_times": {"this_property": ["Our DFT code, r²SCAN single point with density of states (25 atoms, 5×5×5 k-mesh, 10×10×10 k-mesh for the density of states): 43 s on 16 vCPUs (AMD EPYC)."]}}